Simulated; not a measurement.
{"formula": "KTl2SnBr6", "space_group": "P2_1/c", "property": "orbital make-up of the electronic states", "method": {"name": "r²SCAN+rVV10, with Löwdin's projections of the states", "program": "our DFT code", "known_error": "In our tests on 61 crystals, our DFT code and VASP agreed within 0.05 eV on a centre and 1 point on a share nine times in ten, but another choice of orbitals often changes a share by 10 to 60% of itself, and typically moves a centre by 0.1 eV, or by 0.3 for an early metal's d and 0.7 for a metal's p."}, "notes": ["Our DFT code projects the states on free atoms' orbitals, made orthogonal by Löwdin's method, and our own script averages over energy, so counts and shares are approximate.", "A shell's centre is the mean energy of the middle 80% of its filled states, over all its element's atoms, and its marks are the means around their 10% and 90% points. Its count includes its share of the bonds, so a formally empty shell has one too.", "Energies are from the valence-band top, and states are counted down to −17 eV. A shell may have gaps between its marks, so its centre is a mean and needn't be a level. Weight in a distant band can pull a mark far out, and the centre too.", "The shares of the highest filled and the lowest empty state are means over any states that are degenerate with them. Those within 0.3 eV can differ, since a flatter band nearby can outweigh that state.", "The rest of the states lies in shells that aren't named, such as most elements' outer s, or in no orbital, as between the atoms. Most metals' empty p shells aren't projected on, so their neighbours' counts and shares take in part of that weight.", "These states are calculated without spin–orbit coupling, which would split Br 4p, Sn 5p and Tl 6p.", "The remaining notes are on the crystal's structure and ground state.", "r²SCAN+rVV10 can choose the wrong magnetic order, or give one to a crystal that really has none."], "caution": "The crystal's structure or ground state is in some doubt; see the notes after the results.", "values": {"filled_shells": {"K 3p": {"electrons_per_atom": 6.0, "centre_eV": -13.35, "lower_mark_eV": -13.5, "upper_mark_eV": -13.3}, "Tl 6s": {"electrons_per_atom": 2.0, "centre_eV": -4.34, "lower_mark_eV": -5.5, "upper_mark_eV": -1.4}, "Tl 6p": {"electrons_per_atom": 0.8, "centre_eV": null, "lower_mark_eV": null, "upper_mark_eV": -2.1}, "Sn 5s": {"electrons_per_atom": 1.6, "centre_eV": -6.2, "lower_mark_eV": -10.3, "upper_mark_eV": 0.0}, "Sn 5p": {"electrons_per_atom": 1.7, "centre_eV": null, "lower_mark_eV": null, "upper_mark_eV": -3.7}, "Br 4p": {"electrons_per_atom": 5.4, "centre_eV": -2.59, "lower_mark_eV": -4.4, "upper_mark_eV": -1.6}}, "shares_within_0.3_eV_of_the_valence_band_top_percent": {"Br 4p": 60, "Sn 5s": 33, "Tl 6p": 2, "Tl 6s": 1, "the rest": 4}, "shares_within_0.3_eV_of_the_conduction_band_bottom_percent": {"Br 4p": 58, "Sn 5s": 35, "Tl 6p": 2, "Tl 6s": 1, "the rest": 4}, "shares_of_the_highest_filled_state_percent": {"Br 4p": 61, "Sn 5s": 33, "Tl 6p": 1, "Tl 6s": 1, "the rest": 3}, "shares_of_the_lowest_empty_state_percent": {"Br 4p": 56, "Sn 5s": 35, "Tl 6p": 3, "Tl 6s": 1, "the rest": 5}}, "structure": {"cell": {"a": 7.284, "b": 8.509, "c": 12.769, "beta": 121.14}, "sites": [["K", "2a", 0, 0, 0], ["Tl", "4e", 0.1973, 0.098, 0.7482], ["Sn", "2d", 0.5, 0, 0.5], ["Br", "4e", 0.131, 0.1595, 0.4523], ["Br", "4e", 0.2868, 0.713, 0.4286], ["Br", "4e", 0.4088, 0.0561, 0.2638]], "relaxed_in": "r²SCAN+rVV10", "starting_structure": "a calculated one from the Alexandria database"}, "ground_state": {"method": "r²SCAN+rVV10", "program": "our DFT code", "energy_above_hull_meV_per_atom": 69, "magnetic_order": "antiferromagnetic", "kind_of_order_is_decided_in_this_method": false}, "notes_on_the_results": {"notes": ["Part of Tl 6p lies far down, among the s bands, which pull its lower mark down to −15.1 eV, and can pull its centre too, which comes out at −4.88 eV, so neither is given as a value.", "Part of Sn 5p lies far down, among the s bands, which pull its lower mark down to −15.0 eV, and can pull its centre too, which comes out at −5.83 eV, so neither is given as a value.", "The highest energy at which K 3p holds most of the states is −13.30 eV, and the next band begins 2.45 eV above that.", "The remaining notes are on the crystal's structure and ground state.", "The magnetic order is undecided, since the lowest states are too close to rank with confidence. The spins lie 7.3 Å or more apart and hardly couple, so they would be paramagnetic at all but the lowest temperatures.", "The gap depends on the order: in r²SCAN+rVV10 and on the same k-points, another state, with a net moment of 1.0 μB per formula unit, has a gap that is 0.05 eV narrower.", "The ground state's band edges weren't searched for again with spin–orbit coupling, so its gap with that may be too wide.", "In r²SCAN+rVV10, a gap as narrow as this crystal's is often half the real one, or less."]}, "run_times": {"this_property": ["Our DFT code, r²SCAN+rVV10 single point with density of states (40 atoms, 36 k-points, 175-point k-mesh for the density of states, spin-polarised): 11 min on 16 vCPUs (Intel Xeon)."]}}